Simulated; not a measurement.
{"formula": "ZnCr2(SeO3)4", "space_group": "Pc", "property": "orbital make-up of the electronic states", "method": {"name": "r²SCAN+U (U = 1 eV on Cr), with Löwdin's projections of the states", "program": "our DFT code", "known_error": "In our tests on eleven compounds of Cr to Ni, VASP's U, which acts on other orbitals than our DFT code's, gave the d states 1 to 9 points more of the valence edge, in one made the lowest empty state another band's, and moved the d states' centre up by up to 0.4 eV and the anion's p down by up to 0.6 in the five where those were compared, while another choice of orbitals often changes a share by 10 to 60% of itself."}, "notes": ["Our DFT code projects the states on free atoms' orbitals, made orthogonal by Löwdin's method, and our own script averages over energy, so counts and shares are approximate.", "A shell's centre is the mean energy of the middle 80% of its filled states, over all its element's atoms, and its marks are the means around their 10% and 90% points. Its count includes its share of the bonds, so a formally empty shell has one too.", "What a shell has below the lowest energy that is counted, as in the 2s bands of N, O and F, is left out, so its count can be short.", "In our tests against measurement (in arXiv:1505.05245 and arXiv:2007.11150), r²SCAN put the d states of Zn and Cd 1.6 to 3.2 eV too high.", "Energies are from the valence-band top, and states are counted down to −12 eV, or −17 for Zn 3d. A shell may have gaps between its marks, so its centre is a mean and needn't be a level. Weight in a distant band can pull a mark far out, and the centre too.", "The U lowers the filled states of the shell that it acts on and raises the empty ones, so these figures depend on its size.", "The shares of the highest filled and the lowest empty state are means over any states that are degenerate with them. Those within 0.3 eV can differ, since a flatter band nearby can outweigh that state.", "The rest of the states lies in shells that aren't named, such as most elements' outer s, or in no orbital, as between the atoms. Most metals' empty p shells aren't projected on, so their neighbours' counts and shares take in part of that weight.", "These states are calculated without spin–orbit coupling, which would split Se 4p.", "The remaining notes are on the crystal's structure and ground state.", "In our tests on oxides, the gap in r²SCAN with a U missed measured ones by 0.5 eV on average, and was about as often too wide as too narrow.", "r²SCAN+U can choose the wrong magnetic order, or give one to a crystal that really has none."], "caution": "The crystal's structure or ground state is in some doubt; see the notes after the results.", "structure": {"cell": {"a": 8.104, "b": 7.965, "c": 7.993, "beta": 91.87}, "sites": [["Zn", "2a", -0.005, 0.1027, 0.007], ["Cr", "2a", 0.1569, 0.2539, 0.4155], ["Cr", "2a", 0.6534, 0.2411, 0.9106], ["Se", "2a", 0.3415, 0.0744, 0.1124], ["Se", "2a", 0.4764, 0.4391, 0.5823], ["Se", "2a", 0.7396, 0.1814, 0.3337], ["Se", "2a", 0.9771, 0.4097, 0.7187], ["O", "2a", 0.0604, 0.4772, 0.3791], ["O", "2a", 0.1436, 0.2996, 0.6562], ["O", "2a", 0.171, 0.1926, 0.1733], ["O", "2a", 0.2208, 0.0157, 0.4549], ["O", "2a", 0.3855, 0.3295, 0.4176], ["O", "2a", 0.4339, 0.2252, 0.0039], ["O", "2a", 0.5787, 0.2761, 0.6779], ["O", "2a", 0.6355, 0.0051, 0.3633], ["O", "2a", 0.6408, 0.4763, 0.9781], ["O", "2a", 0.788, 0.1701, 0.1234], ["O", "2a", 0.8887, 0.251, 0.8357], ["O", "2a", 0.9326, 0.1315, 0.4202]], "relaxed_in": "r²SCAN+U (U = 1 eV on Cr)", "starting_structure": "a guess, made by putting other elements into another crystal's structure, and relaxing or resizing it with learned potentials"}, "values": {"filled_shells": {"Zn 3d": {"electrons_per_atom": 9.9, "centre_eV": -5.4, "lower_mark_eV": -6.8, "upper_mark_eV": -3.5}, "Cr 3d": {"electrons_per_atom": 4.0, "centre_eV": -2.37, "lower_mark_eV": -5.9, "upper_mark_eV": -0.4}, "Se 4p": {"electrons_per_atom": 2.1, "centre_eV": -5.56, "lower_mark_eV": -7.3, "upper_mark_eV": -1.8}, "O 2p": {"electrons_per_atom": 4.9, "centre_eV": -3.63, "lower_mark_eV": -7.0, "upper_mark_eV": -1.3}}, "shares_within_0.3_eV_of_the_valence_band_top_percent": {"O 2p": 50, "Cr 3d": 38, "Se 4p": 5, "the rest": 6}, "shares_within_0.3_eV_of_the_conduction_band_bottom_percent": {"Cr 3d": 62, "O 2p": 14, "Se 4p": 9, "the rest": 15}, "shares_of_the_highest_filled_state_percent": {"O 2p": 49, "Cr 3d": 35, "Se 4p": 7, "the rest": 8}, "shares_of_the_lowest_empty_state_percent": {"Cr 3d": 65, "Se 4p": 9, "O 2p": 9, "the rest": 17}, "other_spins_edge_below_the_valence_band_top_eV": 0.73, "other_spins_edge_above_the_conduction_band_bottom_eV": 0.79, "top_and_bottom_have_opposite_spins": false}, "ground_state": {"method": "r²SCAN+U", "program": "our DFT code", "energy_above_hull_meV_per_atom": 0, "magnetic_order": "ferromagnetic", "kind_of_order_is_decided_in_this_method": false}, "notes_on_the_results": {"notes": ["The remaining notes are on the crystal's structure and ground state.", "The magnetic order is undecided, since the lowest states are too close to rank with confidence.", "The gap depends on the order: in r²SCAN+U and on the same k-points, another state, with opposed spins and no net moment, has a gap that is 0.23 eV wider."]}, "run_times": {"this_property": ["Our DFT code, r²SCAN+U single point with density of states (38 atoms, 48 k-points, 7×7×7 k-mesh for the density of states, spin-polarised): 9.0 min on 16 vCPUs (AMD EPYC)."]}}